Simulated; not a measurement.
{"subject": "Diffusion of Zr in place of Al, with one Al vacancy, along the Σ5 (310)[001] symmetric tilt boundary of CuAl2 (θ phase)", "series": ["Vacancies, alone or with a guest, diffusing along the Σ5 (310)[001] symmetric tilt boundary of CuAl2 (θ phase), in which the moving element changes", "Diffusion of Zr in place of Al, with one Al vacancy, along grain boundaries of CuAl2 (θ phase), in which the boundary changes"], "method": "Plane-wave PAW r²SCAN, at a cutoff of 450 eV, with no spin–orbit coupling, zero-point energy, tunnelling or entropy. The periodic cell has 168 sites and one defect, 9.6 Å from its images. Its size is fixed, as are the atoms at its second boundary, 13.4 Å away. The perfect crystal's cell has 96 sites, and meshes that are about as dense. A learned potential proposed the defect's forms and the hops between them, some of several atoms at once, within about 4.5 Å of the boundary. An optimiser of ours then relaxed on r²SCAN's forces the forms that might be lowest, and the forms and saddles of the lowest routes, aiming at 0.03 eV/Å, on 4 k-points and with a Gaussian smearing of 0.25 eV. Those runs had no spin. It passed by those of the host's hops that the potential, corrected by the case's DFT results, put about 0.3 eV or more under their route's top. Hops in which atoms pass from site to site in a ring round the cell, or that take an antisite about half its width from the rest of the defect, were left out. Each relaxed hop was traced from end to end, in steps that move no atom by more than about 1 Å, so a short one may have no points but its ends and its top. No frequencies were calculated. Each energy is a single point on 23 k-points, with a search for lower electronic states, extrapolated from a smearing of 0.15 eV. There the program solves a few k-points and interpolates to the rest, and the search's trials take a coarser mesh. The other methods are such single points on r²SCAN's deciding structures, on 23 k-points, scaled to their own volume of CuAl2: PBEsol (360 eV, lengths × 1.0011) and RPBE (360 eV, lengths × 1.0199). Lengths, charges and moments are r²SCAN's. A route is a chain of hops that carries Zr on without end, at least partly along the named direction, and its migration barrier is its highest point over that defect's lowest form. A guest and its vacancy or extra atom travel together, within about half the cell's width, so routes on which they part are left out. Of the host's atoms only Al was sent from site to site, so forms and routes with antisites weren't sought, though any that turned up count. They could raise or lower the barrier. Each migration barrier counts from the lowest state in its own cell, so where the boundary binds the mover it can have a higher one than the crystal and still carry more.", "known_errors": "In random cases without a gap, a second search, twice as hard and on another potential, changed the easiest direction's value by 0.03 eV on average (2% of the mean value), and by over 0.1 eV in 4 of 32, and the other direction's by 0.02 eV on average (1% of the mean value), and by over 0.1 eV in 3 of 32. In tests, mostly of metals' grain boundaries, a new search in a cell of about twice the area changed the easiest direction's value by 0.15 eV on average (8% of the mean value), and by over 0.1 eV in 7 of 12, and the other direction's by 0.13 eV on average (6% of the mean value), and by over 0.1 eV in 3 of 11. One ordered boundary or interface at 0 K isn't a real one, which is more disordered and has many routes. ", "lab_check": "Too few measurements could be compared to pass or fail our migration barriers in conducting compounds. The mean error of r²SCAN was 1.56 eV for 3 loosely measured activation energies of guests in films of TiN (205% of their size, with all of ours too high). Such measurements disagree widely, and a film may have open gaps between its grains.", "clean_boundary": {"method": "r²SCAN", "crystal": "θ phase", "sigma": 5, "disorientation_deg": 36.87, "energy_J_m2": 0.273, "excess_volume_A": 0.07, "work_of_separation_J_m2": 2.49, "roomiest_hole_radius_A": 1.96, "roomiest_hole_radius_in_the_bulk_A": 1.85, "repeat_in_coincidence_cells": 1, "found_by": "A search of 829 trials on interatomic potentials, ranked by the learned PET-MAD, varied the grains' slide, the boundary's number of atoms and its repeat, at the crystal's composition. r²SCAN relaxed the lowest candidates, and this is the lowest of those that ended soundly, or the simplest that ties with it."}, "in_the_perfect_crystal": [{"defect": "Zr in place of Al, with one Al vacancy", "searched": {"PET-MAD": {"starts": 122, "forms": 27, "paths": 54}, "r²SCAN": {"forms": 5, "paths": 5, "further_tops_looked_at": 2}}, "forms": [{"form": "A", "Zr": {"neighbours_A": {"Al": [2.86, 2.87, 2.87, 2.87, 2.99, 2.99, 3.53, 3.53, 3.55, 3.55], "Cu": [3.18, 3.18, 3.18, 3.18, 3.18, 3.18, 3.18, 3.19]}, "next_atom_beyond_those_A": 4.4, "Voronoi_volume_A3": 19.9, "from_the_nearest_Al_site_A": 1.35, "Bader_charge_e": 1.29}, "emptiest_Al_site_before_it_was_emptied": {"neighbours_A": {"Cu": [2.56, 2.56, 2.56, 2.56], "Al": [2.7, 2.85, 2.85, 3.07, 3.07, 3.07, 3.07, 3.19, 3.19, 3.19, 3.19]}, "next_atom_beyond_those_A": 4.24, "Voronoi_volume_A3": 15.6}, "nearest_atom_to_that_site_now_A": 1.35, "Zr_to_that_A": 1.35, "over_the_lowest_form_eV": {"r²SCAN": 0.0}}, {"form": "B", "Zr": {"neighbours_A": {"Cu": [2.67, 2.68, 2.75, 2.76], "Al": [2.86, 2.95, 2.95, 2.95, 3.11, 3.11, 3.16, 3.17, 3.21, 3.22]}, "next_atom_beyond_those_A": 4.11, "Voronoi_volume_A3": 18.2, "from_the_nearest_Al_site_A": 0.17, "Bader_charge_e": 1.27}, "emptiest_Al_site_before_it_was_emptied": {"neighbours_A": {"Cu": [2.56, 2.56, 2.56, 2.56], "Al": [2.7, 2.85, 2.85, 3.07, 3.07, 3.07, 3.07, 3.19, 3.19, 3.19, 3.19]}, "next_atom_beyond_those_A": 4.24, "Voronoi_volume_A3": 15.6}, "nearest_atom_to_that_site_now_A": 2.58, "Zr_to_that_A": 2.7, "over_the_lowest_form_eV": {"r²SCAN": 1.37}}, {"form": "C", "Zr": {"neighbours_A": {"Cu": [2.8, 2.81, 2.81, 2.82], "Al": [2.83, 2.91, 2.91, 2.96, 2.96, 3.05, 3.09, 3.09]}, "next_atom_beyond_those_A": 3.55, "Voronoi_volume_A3": 18.3, "from_the_nearest_Al_site_A": 0.47}, "emptiest_Al_site_before_it_was_emptied": {"neighbours_A": {"Cu": [2.56, 2.56, 2.56, 2.56], "Al": [2.7, 2.85, 2.85, 3.07, 3.07, 3.07, 3.07, 3.19, 3.19, 3.19, 3.19]}, "next_atom_beyond_those_A": 4.24, "Voronoi_volume_A3": 15.6}, "nearest_atom_to_that_site_now_A": 2.59, "Zr_to_that_A": 3.1, "over_the_lowest_form_eV": {"r²SCAN": 1.4}}], "main_hops": [{"hop": 1, "between_forms": ["C", "one that isn't listed"], "atoms_that_move_A": [["Al", 2.84]], "Al_at_the_top": {"neighbours_A": {"Al": [2.79, 2.79, 2.8, 2.81, 2.94, 2.95], "Cu": [3.16, 3.18, 3.21, 3.22, 3.22, 3.23, 3.23, 3.24]}, "next_atom_beyond_those_A": 3.65, "Voronoi_volume_A3": 20.0}, "top_over_the_lowest_form_eV": {"r²SCAN": 1.92}}, {"hop": 2, "between_forms": ["B", "C"], "atoms_that_move_A": [["Zr", 2.96]], "Zr_at_the_top": {"neighbours_A": {"Cu": [2.54, 2.54]}, "next_atom_beyond_those_A": 2.85, "Voronoi_volume_A3": 19.3, "Bader_charge_e": 1.28}, "top_over_its_two_ends_eV": {"r²SCAN": [0.66, 0.63]}, "top_over_the_lowest_form_eV": {"r²SCAN": 2.03}}], "lowest_route_in_any_direction": {"hops_in_a_repeat": 12, "repeat_A": 4.8, "highest_hop": 2, "migration_barrier_eV": {"r²SCAN": 2.03, "PBEsol": 1.82, "RPBE": 1.73}}}], "at_the_boundary": [{"defect": "Zr in place of Al, with one Al vacancy", "searched": {"PET-MAD": {"starts": 696, "forms": 315, "paths": 416}, "r²SCAN": {"forms": 32, "paths": 13, "further_tops_looked_at": 20}}, "forms": [{"form": "A", "Zr": {"height_A": 3.07, "neighbours_A": {"Al": [2.86, 2.86, 2.88, 2.88, 2.96, 3.02, 3.23, 3.38, 3.39], "Cu": [3.05, 3.06, 3.07, 3.08, 3.23, 3.24, 3.29, 3.29]}, "next_atom_beyond_those_A": 4.21, "Voronoi_volume_A3": 19.1, "from_the_nearest_Al_site_A": 1.16}, "emptiest_Al_site_before_it_was_emptied": {"height_A": 0.0, "neighbours_A": {"Cu": [2.38, 2.38, 2.38, 2.38]}, "next_atom_beyond_those_A": 2.66, "Voronoi_volume_A3": 13.7}, "nearest_atom_to_that_site_now_A": 1.75, "Zr_to_that_A": 4.55, "host_atoms_well_off_their_sites": 1, "over_the_lowest_form_eV": {"r²SCAN": 0.0}}, {"form": "B", "Zr": {"height_A": 1.24, "neighbours_A": {"Al": [2.74, 2.87, 2.89, 2.92, 3.0, 3.07, 3.15, 3.25, 3.35], "Cu": [2.89, 2.93, 3.02, 3.12]}, "next_atom_beyond_those_A": 3.55, "Voronoi_volume_A3": 19.7, "from_the_nearest_Al_site_A": 0.83}, "emptiest_Al_site_before_it_was_emptied": {"height_A": 0.0, "neighbours_A": {"Cu": [2.54, 2.54], "Al": [2.64, 2.64, 2.88, 2.88, 2.88, 2.88, 2.95, 2.95, 3.07, 3.07, 3.07]}, "next_atom_beyond_those_A": 3.99, "Voronoi_volume_A3": 15.5}, "nearest_atom_to_that_site_now_A": 2.53, "Zr_to_that_A": 2.62, "host_atoms_well_off_their_sites": 1, "over_the_lowest_form_eV": {"r²SCAN": 0.98}}, {"form": "C", "Zr": {"height_A": 2.16, "neighbours_A": {"Cu": [2.78, 2.78, 2.79, 2.8], "Al": [2.82, 2.92, 2.92, 2.92, 2.92, 3.02, 3.12, 3.31, 3.33]}, "next_atom_beyond_those_A": 3.68, "Voronoi_volume_A3": 17.9, "from_the_nearest_Al_site_A": 0.58}, "emptiest_Al_site_before_it_was_emptied": {"height_A": 0.0, "neighbours_A": {"Cu": [2.38, 2.38, 2.38, 2.38]}, "next_atom_beyond_those_A": 2.66, "Voronoi_volume_A3": 13.7}, "nearest_atom_to_that_site_now_A": 2.27, "Zr_to_that_A": 3.65, "over_the_lowest_form_eV": {"r²SCAN": 1.07}}, {"form": "D", "Zr": {"height_A": 0.4, "neighbours_A": {"Al": [2.8, 2.84, 2.88, 2.89, 2.92, 2.95, 2.96, 2.98, 3.07, 3.13], "Cu": [2.82, 2.84]}, "next_atom_beyond_those_A": 3.57, "Voronoi_volume_A3": 18.0, "from_the_nearest_Al_site_A": 0.46}, "emptiest_Al_site_before_it_was_emptied": {"height_A": 1.51, "neighbours_A": {"Cu": [2.58, 2.58, 2.6, 2.6], "Al": [2.85, 2.88, 2.88, 2.88, 2.88, 3.03, 3.13, 3.13, 3.24, 3.25, 3.27]}, "next_atom_beyond_those_A": 4.25, "Voronoi_volume_A3": 15.9}, "nearest_atom_to_that_site_now_A": 2.57, "Zr_to_that_A": 3.22, "over_the_lowest_form_eV": {"r²SCAN": 1.51}}, {"form": "E", "Zr": {"height_A": 0.0, "neighbours_A": {"Cu": [2.57, 2.59, 2.61, 2.61], "Al": [2.83, 2.84, 2.85, 2.86, 2.86, 3.02, 3.08, 3.23]}, "next_atom_beyond_those_A": 4.0, "Voronoi_volume_A3": 16.0, "from_the_nearest_Al_site_A": 0.23}, "emptiest_Al_site_before_it_was_emptied": {"height_A": 1.64, "neighbours_A": {"Cu": [2.53, 2.53, 2.53, 2.53], "Al": [2.74, 3.03, 3.03, 3.08, 3.08, 3.1, 3.1, 3.14, 3.23, 3.24, 3.28]}, "next_atom_beyond_those_A": 4.21, "Voronoi_volume_A3": 16.0}, "nearest_atom_to_that_site_now_A": 2.45, "Zr_to_that_A": 3.31, "over_the_lowest_form_eV": {"r²SCAN": 2.82}}], "main_hops": [{"hop": 1, "between_forms": ["B", "D"], "atoms_that_move_A": [["Zr", 2.9], ["Al", 0.98]], "Zr_at_the_top": {"height_A": 0.75, "neighbours_A": {"Cu": [2.65, 2.97, 3.14], "Al": [2.75, 2.78, 2.83, 2.88, 3.02, 3.13]}, "next_atom_beyond_those_A": 3.45, "Voronoi_volume_A3": 21.0}, "top_over_its_two_ends_eV": {"r²SCAN": [1.19, 0.66]}, "top_over_the_lowest_form_eV": {"r²SCAN": 2.17}}, {"hop": 2, "between_forms": ["one that isn't listed", "one that isn't listed"], "atoms_that_move_A": [["Zr", 2.5], ["Al", 0.89]], "Zr_at_the_top": {"height_A": 0.75, "neighbours_A": {"Cu": [2.67, 2.96, 3.18], "Al": [2.75, 2.78, 2.83, 2.88, 3.04, 3.15]}, "next_atom_beyond_those_A": 3.46, "Voronoi_volume_A3": 21.1}, "top_over_the_lowest_form_eV": {"r²SCAN": 2.18}}, {"hop": 3, "between_forms": ["E", "C"], "atoms_that_move_A": [["Zr", 3.81]], "Zr_at_the_top": {"height_A": 0.39, "neighbours_A": {"Cu": [2.56, 2.56, 2.68, 2.73], "Al": [2.78, 2.9, 2.94, 2.95, 2.98, 3.1]}, "next_atom_beyond_those_A": 3.22, "Voronoi_volume_A3": 18.3}, "top_over_its_two_ends_eV": {"r²SCAN": [0.39, 2.14]}, "top_over_the_lowest_form_eV": {"r²SCAN": 3.21}}], "lowest_route_along_[001]": {"hops_in_a_repeat": 7, "repeat_A": {"[001]": 4.8, "[1-30]": 0.0}, "highest_hop": 2, "migration_barrier_eV": {"r²SCAN": 2.18, "PBEsol": 2.02, "RPBE": 1.91}}, "lowest_route_along_[1-30]": {"highest_hop": 3, "migration_barrier_eV": {"r²SCAN": 3.21, "PBEsol": 2.99, "RPBE": 2.74}}}], "result": {"in the perfect crystal": {"migration_barrier_eV": {"r²SCAN": 2.03, "PBEsol": 1.82, "RPBE": 1.73}}, "along [001]": {"migration_barrier_eV": {"r²SCAN": 2.18, "PBEsol": 2.02, "RPBE": 1.91}}, "along [1-30]": {"migration_barrier_eV": {"r²SCAN": 3.21, "PBEsol": 2.99, "RPBE": 2.74}}, "segregation_energy_eV_negative_if_bound": {"r²SCAN": -0.25, "PBEsol": -0.19, "RPBE": -0.28}, "easiest_top_over_the_lowest_state_in_the_perfect_crystal_eV": {"r²SCAN": 1.94, "PBEsol": 1.84, "RPBE": 1.63}, "easiest_direction_less_the_perfect_crystal_eV": {"r²SCAN": 0.15, "PBEsol": 0.2, "RPBE": 0.18}, "agreement": "The methods agree on the sign. In r²SCAN, PBEsol and RPBE the migration barrier is higher along the boundary. They span 0.05 eV, or 25% of the largest.", "with_the_segregation_energy_counted": {"about": "That difference plus the segregation energy is the change in the activation energy of the flux that this defect carries, while it's dilute and in equilibrium with the perfect crystal. A strongly bound one soon fills its sites, and then gains less. Another defect may carry more.", "easiest_direction_less_the_perfect_crystal_eV": {"r²SCAN": -0.09, "PBEsol": 0.02, "RPBE": -0.1}, "agreement": "In r²SCAN and RPBE that flux has a lower activation energy along the boundary. In PBEsol the difference is within 0.05 eV of zero. They span 0.12 eV, or 120% of the largest."}, "log10_rates": {"about": "The common logarithm of (kT/h) exp(−E/kT), per second, with that migration barrier as E. The prefactor is assumed, and entropies and correlation are left out, so it may be off by a few powers of ten. It's for a defect that is already there.", "at_100_C": {"easiest direction": {"r²SCAN": -16.6, "PBEsol": -14.4, "RPBE": -12.9, "spread": 3.7}, "perfect crystal": {"r²SCAN": -14.5, "PBEsol": -11.7, "RPBE": -10.5, "spread": 4.0}}, "at_400_C": {"easiest direction": {"r²SCAN": -3.2, "PBEsol": -2.0, "RPBE": -1.2, "spread": 2.0}, "perfect crystal": {"r²SCAN": -2.1, "PBEsol": -0.5, "RPBE": 0.2, "spread": 2.3}}}}, "structures": {"of": "Zr in place of Al, with one Al vacancy, at the boundary, relaxed in r²SCAN", "cell_A": [[9.5995, 0.0, 0.0], [-2.3999, 9.4891, 0.0], [0.0, 0.0, 26.7024]], "boundary_at_z_A": 13.35, "symbols": "Cu Cu Cu Cu Cu Cu Cu Cu Cu Cu Cu Cu Al Al Al Al Al Al Al Al Al Al Al Al Al Al Al Al Cu Cu Cu Cu Cu Cu Cu Cu Cu Cu Cu Cu Cu Cu Cu Cu Cu Cu Cu Cu Cu Cu Cu Cu Cu Cu Cu Cu Cu Cu Cu Cu Cu Cu Cu Cu Cu Cu Cu Cu Cu Cu Cu Cu Al Al Al Al Al Al Al Al Al Al Al Al Al Al Al Al Al Al Al Al Al Al Al Al Al Al Al Al Al Al Al Al Al Al Al Al Al Al Al Al Al Al Al Al Al Al Al Al Al Al Al Al Al Al Al Al Al Al Al Al Al Al Al Al Al Al Al Al Al Al Al Al Al Al Al Al Al Al Al Al Al Al Al Al Al Al Al Al Al Al Al Al Al Al Zr", "lowest_form_A": [[1.2, 1.06, 0.0], [3.6, 1.06, 0.0], [5.97, 4.74, 1.99], [3.63, 4.74, 1.99], [3.63, 4.74, 24.72], [5.97, 4.74, 24.72], [6.0, 1.06, 0.0], [8.4, 1.06, 0.0], [10.77, 4.74, 1.99], [8.43, 4.74, 1.99], [8.43, 4.74, 24.72], [10.77, 4.74, 24.72], [4.8, 6.38, 0.0], [4.8, 3.39, 0.0], [2.4, 5.23, 0.0], [2.4, 8.3, 0.0], [4.8, 8.8, 1.51], [2.4, 2.55, 1.64], [2.4, 2.55, 25.06], [4.8, 8.8, 25.19], [9.6, 6.38, 0.0], [9.6, 3.39, 0.0], [7.2, 5.23, 0.0], [7.2, 8.3, 0.0], [9.6, 8.8, 1.51], [7.2, 2.55, 1.64], [7.2, 2.55, 25.06], [9.6, 8.8, 25.19], [5.99, 8.55, 3.81], [3.6, 8.55, 3.81], [1.19, 2.79, 5.75], [3.6, 2.78, 5.74], [3.6, 6.6, 7.66], [5.97, 6.59, 7.65], [3.58, 0.94, 9.57], [1.19, 0.94, 9.55], [3.57, 4.81, 11.34], [1.19, 4.69, 11.39], [5.96, 8.33, 13.26], [3.59, 8.32, 13.27], [1.2, 4.77, 15.28], [3.58, 4.86, 15.15], [1.19, 0.98, 17.12], [3.58, 1.01, 17.09], [5.98, 6.69, 19.08], [3.58, 6.7, 19.08], [3.59, 2.87, 20.94], [1.2, 2.87, 20.95], [3.6, 8.59, 22.9], [5.99, 8.58, 22.91], [10.8, 8.55, 3.81], [8.4, 8.55, 3.81], [6.0, 2.78, 5.74], [8.39, 2.79, 5.75], [8.38, 6.62, 7.6], [10.78, 6.62, 7.59], [8.35, 0.88, 9.61], [5.99, 0.9, 9.63], [8.36, 4.7, 11.4], [5.98, 4.82, 11.34], [10.77, 8.44, 13.34], [8.38, 8.46, 13.35], [5.97, 4.87, 15.16], [8.35, 4.77, 15.28], [5.97, 1.03, 17.09], [8.37, 1.0, 17.12], [10.78, 6.7, 19.05], [8.38, 6.7, 19.06], [8.39, 2.87, 20.95], [5.99, 2.88, 20.94], [8.4, 8.58, 22.9], [10.79, 8.59, 22.9], [4.8, 0.71, 2.25], [2.4, 6.95, 2.28], [4.8, 3.1, 3.52], [4.8, 6.29, 3.63], [2.4, 1.29, 4.07], [2.4, 4.47, 4.22], [2.41, 6.91, 5.4], [4.8, 0.52, 5.55], [4.79, 5.03, 6.01], [4.79, 8.23, 6.09], [2.39, 1.16, 7.31], [2.39, 4.38, 7.33], [2.52, 8.79, 8.06], [4.8, 2.48, 7.98], [4.78, 4.9, 9.11], [2.39, 3.18, 9.76], [2.26, 6.34, 9.82], [4.78, 2.59, 11.12], [2.26, 8.75, 11.09], [4.77, 5.98, 13.06], [2.38, 0.76, 11.85], [2.76, 3.27, 13.28], [2.13, 6.1, 13.31], [4.81, 1.13, 13.34], [2.39, 0.75, 14.82], [4.78, 7.18, 15.32], [2.37, 8.8, 15.57], [4.78, 2.65, 15.49], [2.37, 6.39, 16.83], [2.41, 3.26, 16.88], [4.77, 8.36, 17.64], [4.77, 5.06, 17.48], [4.78, 2.64, 18.68], [2.35, 8.96, 18.8], [2.39, 4.45, 19.31], [2.4, 1.25, 19.37], [4.79, 8.33, 20.64], [4.78, 5.12, 20.68], [4.79, 0.63, 21.22], [2.38, 6.96, 21.31], [2.4, 4.53, 22.48], [2.4, 1.34, 22.6], [4.8, 6.32, 23.08], [4.8, 3.14, 23.16], [2.4, 6.96, 24.42], [4.8, 0.74, 24.45], [9.6, 0.72, 2.26], [7.2, 6.95, 2.28], [9.6, 3.11, 3.53], [9.6, 6.3, 3.62], [7.2, 1.28, 4.08], [7.2, 4.47, 4.22], [7.18, 6.9, 5.4], [9.59, 0.53, 5.56], [9.59, 5.04, 5.99], [9.59, 8.26, 6.06], [7.18, 1.15, 7.35], [7.19, 4.37, 7.35], [7.04, 8.79, 8.04], [9.57, 2.53, 7.99], [9.57, 4.95, 9.13], [9.58, 8.19, 9.22], [7.16, 3.16, 9.77], [7.3, 6.35, 9.82], [9.56, 2.5, 11.05], [7.29, 8.76, 11.1], [9.57, 6.94, 11.65], [7.18, 0.71, 11.86], [6.81, 3.28, 13.28], [7.41, 6.11, 13.31], [9.57, 3.92, 13.35], [9.52, 1.16, 13.37], [7.16, 0.68, 14.82], [9.57, 6.98, 15.02], [7.18, 8.8, 15.58], [9.57, 2.58, 15.66], [7.18, 6.39, 16.84], [7.14, 3.28, 16.9], [9.58, 8.24, 17.42], [9.57, 5.03, 17.52], [9.59, 2.61, 18.71], [7.21, 8.95, 18.81], [7.19, 4.45, 19.32], [7.17, 1.26, 19.38], [9.59, 8.33, 20.63], [9.59, 5.12, 20.68], [9.6, 0.63, 21.23], [7.19, 6.97, 21.31], [7.2, 4.53, 22.48], [7.19, 1.34, 22.61], [9.6, 6.32, 23.08], [9.6, 3.13, 23.17], [7.2, 6.96, 24.42], [9.6, 0.74, 24.45], [4.78, 7.62, 10.28]], "top_of_the_easiest_route_A": [[1.2, 1.06, 0.0], [3.6, 1.06, 0.0], [5.97, 4.74, 1.99], [3.63, 4.74, 1.99], [3.63, 4.74, 24.72], [5.97, 4.74, 24.72], [6.0, 1.06, 0.0], [8.4, 1.06, 0.0], [10.77, 4.74, 1.99], [8.43, 4.74, 1.99], [8.43, 4.74, 24.72], [10.77, 4.74, 24.72], [4.8, 6.38, 0.0], [4.8, 3.39, 0.0], [2.4, 5.23, 0.0], [2.4, 8.3, 0.0], [4.8, 8.8, 1.51], [2.4, 2.55, 1.64], [2.4, 2.55, 25.06], [4.8, 8.8, 25.19], [9.6, 6.38, 0.0], [9.6, 3.39, 0.0], [7.2, 5.23, 0.0], [7.2, 8.3, 0.0], [9.6, 8.8, 1.51], [7.2, 2.55, 1.64], [7.2, 2.55, 25.06], [9.6, 8.8, 25.19], [6.0, 8.56, 3.79], [3.61, 8.57, 3.8], [1.21, 2.83, 5.72], [3.61, 2.83, 5.74], [3.6, 6.66, 7.59], [6.0, 6.68, 7.62], [3.63, 0.91, 9.66], [1.23, 0.94, 9.57], [3.54, 4.78, 11.31], [1.18, 4.77, 11.33], [5.96, 8.45, 13.36], [3.51, 8.47, 13.33], [1.14, 4.75, 15.41], [3.53, 4.76, 15.39], [1.14, 0.9, 17.18], [3.55, 0.91, 17.18], [5.96, 6.64, 19.07], [3.56, 6.66, 19.1], [3.58, 2.83, 20.97], [1.18, 2.83, 20.96], [3.6, 8.56, 22.91], [5.98, 8.56, 22.91], [10.8, 8.57, 3.79], [8.41, 8.57, 3.79], [6.01, 2.84, 5.74], [8.41, 2.84, 5.73], [8.39, 6.69, 7.61], [10.79, 6.67, 7.58], [8.41, 0.93, 9.59], [6.03, 0.92, 9.58], [8.35, 4.74, 11.38], [6.02, 4.87, 11.41], [10.77, 8.15, 13.43], [8.38, 8.42, 13.38], [5.92, 4.68, 15.27], [8.28, 4.69, 15.31], [5.94, 0.93, 17.11], [8.33, 0.91, 17.17], [10.76, 6.64, 19.09], [8.35, 6.64, 19.09], [8.37, 2.82, 20.97], [5.98, 2.83, 20.96], [8.39, 8.56, 22.92], [10.79, 8.56, 22.92], [4.8, 0.73, 2.25], [2.4, 6.95, 2.27], [4.8, 3.12, 3.52], [4.8, 6.3, 3.62], [2.41, 1.31, 4.08], [2.4, 4.49, 4.21], [2.4, 6.93, 5.36], [4.81, 0.6, 5.47], [4.79, 5.08, 6.0], [4.8, 8.3, 6.05], [2.43, 1.22, 7.34], [2.38, 4.4, 7.35], [2.4, 8.9, 7.91], [4.82, 2.53, 7.95], [4.81, 5.03, 9.11], [4.8, 8.19, 9.27], [2.37, 3.16, 9.75], [2.36, 6.29, 9.74], [4.94, 2.8, 10.73], [2.4, 8.56, 11.05], [4.76, 6.97, 11.74], [2.25, 3.02, 14.06], [2.38, 5.96, 13.36], [4.61, 4.02, 13.28], [2.33, 0.45, 15.0], [4.73, 6.94, 14.97], [2.39, 8.8, 15.54], [4.71, 2.34, 15.37], [2.35, 6.41, 16.87], [2.38, 3.15, 16.99], [4.74, 8.17, 17.43], [4.74, 4.98, 17.56], [4.76, 2.54, 18.73], [2.36, 8.88, 18.82], [2.37, 4.41, 19.36], [2.36, 1.18, 19.43], [4.78, 8.28, 20.65], [4.77, 5.07, 20.7], [4.78, 0.6, 21.24], [2.38, 6.94, 21.33], [2.39, 4.49, 22.49], [2.38, 1.3, 22.62], [4.8, 6.3, 23.08], [4.79, 3.12, 23.18], [2.4, 6.94, 24.43], [4.8, 0.73, 24.46], [9.6, 0.73, 2.24], [7.2, 6.95, 2.27], [9.6, 3.12, 3.52], [9.6, 6.31, 3.61], [7.21, 1.31, 4.08], [7.2, 4.5, 4.22], [7.2, 6.94, 5.38], [9.6, 0.6, 5.46], [9.6, 5.08, 6.0], [9.6, 8.32, 6.06], [7.23, 1.2, 7.31], [7.21, 4.44, 7.32], [7.21, 8.93, 7.89], [9.63, 2.55, 7.96], [9.56, 5.0, 9.11], [9.6, 8.21, 9.26], [7.32, 3.23, 9.67], [7.21, 6.44, 9.85], [9.6, 2.53, 11.09], [7.27, 8.86, 11.16], [9.52, 6.94, 11.71], [7.1, 0.73, 11.91], [7.1, 3.12, 13.43], [7.13, 6.1, 13.38], [9.58, 4.17, 13.35], [9.68, 1.18, 13.37], [7.15, 0.68, 14.84], [9.45, 6.87, 15.06], [7.1, 8.74, 15.62], [9.49, 2.51, 15.68], [7.12, 6.33, 16.84], [7.08, 3.16, 16.92], [9.56, 8.17, 17.46], [9.53, 4.99, 17.58], [9.56, 2.54, 18.74], [7.14, 8.88, 18.84], [7.17, 4.39, 19.34], [7.15, 1.19, 19.4], [9.57, 8.27, 20.66], [9.56, 5.07, 20.71], [9.59, 0.59, 21.25], [7.17, 6.93, 21.32], [7.19, 4.49, 22.49], [7.18, 1.31, 22.63], [9.6, 6.3, 23.09], [9.59, 3.12, 23.18], [7.19, 6.95, 24.43], [9.6, 0.73, 24.46], [3.74, 1.19, 12.6]]}, "run_times": ["search for forms and paths on the learned potential PET-MAD (167 atoms): 6,392 s on 16 vCPUs (AMD EPYC).", "r²SCAN relaxations of forms, paths and saddles in the DFT code, 19 runs (167 atoms): 15 to 130 s each on one H100.", "force constants on the learned potential PET-MAD, from which DFT's optimiser starts, 14 runs (167 atoms): 40 to 236 s each on 8 vCPUs (AMD EPYC, Intel Xeon).", "search for forms and paths on the learned potential PET-MAD, 17 runs (95 to 167 atoms): 2 to 537 s each on 8 vCPUs (AMD EPYC, Intel Xeon).", "r²SCAN single point, with a search for lower electronic states, in the DFT code, 9 runs (167 to 168 atoms): 29 to 40 s each on one H100.", "PBEsol stresses of the perfect crystal, for its lattice, in the DFT code (6 atoms): 51 s on 16 vCPUs (AMD EPYC).", "PBEsol single point, with a search for lower electronic states, in the DFT code, 5 runs (167 to 168 atoms): 17 to 22 s each on one H100.", "RPBE stresses of the perfect crystal, for its lattice, in the DFT code (6 atoms): 49 s on 16 vCPUs (AMD EPYC).", "RPBE single point, with a search for lower electronic states, in the DFT code, 5 runs (167 to 168 atoms): 19 to 26 s each on one H100.", "r²SCAN relaxations of forms, paths and saddles in the DFT code, 14 runs (95 atoms): 81 to 683 s each on 8 vCPUs (AMD EPYC 9755).", "r²SCAN single point, with a search for lower electronic states, in the DFT code, 6 runs (95 to 96 atoms): 247 to 592 s each on 8 vCPUs (AMD EPYC, AMD EPYC 9755).", "PBEsol single point, with a search for lower electronic states, in the DFT code, 3 runs (95 to 96 atoms): 120 to 158 s each on 8 vCPUs (AMD EPYC, AMD EPYC 9755).", "RPBE single point, with a search for lower electronic states, in the DFT code, 3 runs (95 to 96 atoms): 129 to 191 s each on 8 vCPUs (AMD EPYC, AMD EPYC 9755)."]}